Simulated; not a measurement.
{"formula": "TmNiGe3", "space_group": "Cmmm", "property": "electron–phonon coupling and superconductivity", "method": {"name": "Harmonic phonons and their coupling to the electrons by linear response in r²SCAN, without spin–orbit coupling, and then the isotropic Eliashberg equations, with an assumed μ* of 0.13, the conventional value (arXiv:cond-mat/9604124), which we take at the phonons' root mean square energy", "program": "our DFT code", "known_error": "In our tests on 39 superconductors it gave 0.3 to 5.5 times the measured transition temperature, and typically 1.3 times, on 20 its λ was typically 1.5 times the value inferred from experiment, and a few metals that hardly superconduct, or don't, got transitions of up to 12 K, but no crystal in those tests has 4f moments."}, "notes": ["The mesh of phonons stands for a supercell 12 Å wide. The electrons' smearing of 0.4 eV, with which the phonons were calculated, can hide a weak charge-density wave. For the sums over the Fermi surface, the phonons and their coupling were interpolated onto a much denser mesh.", "The 4f moments of Tm, which would break the pairs and could remove any transition, are left out.", "Our own script gets the gap at 0 K, which is Δ and not 2Δ, from the isotropic transition by Mitrović's fit, the coherence length from that gap, and the penetration depth from λ and the plasma energy, as means over directions for a crystal without defects.", "The remaining notes are on the crystal's structure and ground state.", "Tm is calculated as trivalent, with its 4f electrons held in the core, so their moment and levels are left out. Its PAW file is pslibrary's, regenerated with an added f projector that was set by agreement with VASP."], "caution": "Some of these results are doubtful; see the notes after them.", "structure": {"cell": {"a": 4.047, "b": 21.379, "c": 4.031}, "sites": [["Tm", "4i", 0, 0.1683, 0], ["Ni", "4j", 0, 0.3889, 0.5], ["Ge", "4i", 0, 0.4426, 0], ["Ge", "4j", 0, 0.0577, 0.5], ["Ge", "4j", 0, 0.2832, 0.5]], "relaxed_in": "r²SCAN", "starting_structure": "a calculated one from the Materials Project"}, "values": {"electron_phonon_coupling_lambda": 0.51, "lambda_by_the_element_that_moves": {"Tm": 0.15, "Ni": 0.06, "Ge": 0.3}, "three_lowest_branches_share_of_lambda_percent": 21, "most_strongly_coupled_share_of_the_zone_that_gives_half_of_lambda_percent": 30, "superconducting_temperature_without_4f_moments_K": 0.9, "superconducting_temperature_at_other_mu_star_without_4f_moments_K": {"0.10": 1.5, "0.16": 0.47}, "superconducting_temperature_anisotropic_without_4f_moments_K": 1.2, "superconducting_temperature_by_mcmillans_formula_without_4f_moments_K": 1.0, "superconducting_temperature_by_allen_and_dynes_formula_without_4f_moments_K": 1.1, "superconducting_gap_without_4f_moments_meV": 0.14, "gap_spread_without_4f_moments_percent": 100, "london_penetration_depth_without_4f_moments_nm": 57, "coherence_length_without_4f_moments_nm": 730, "sommerfeld_coefficient_with_phonon_enhancement_mJ_per_K2_per_mol_of_formula_units": 4.2, "states_of_both_spins_at_fermi_level_per_eV_per_atom": 0.24, "plasma_energy_eV": 4.3, "root_mean_square_fermi_speed_1e6_m_per_s": 0.72, "coupling_weighted_logarithmic_mean_phonon_energy_meV": 11, "coupling_weighted_root_mean_square_phonon_energy_meV": 14, "lambda_times_mean_square_phonon_energy_meV2": 100, "phonon_energy_below_which_half_of_lambda_lies_meV": 12, "highest_phonon_energy_meV": 40}, "ground_state": {"method": "r²SCAN", "program": "our DFT code", "energy_above_hull_meV_per_atom": 0, "magnetic_order_without_4f_moments": "none"}, "notes_on_the_results": {"notes": ["The anisotropic transition temperature is from equations that let the gap vary over the Fermi surface, and follow the density of states away from the Fermi level. At a quarter of that temperature, the middle 90% of the states at the Fermi level have gaps of 0.06 to 0.23 meV, a spread of 103% of their mean.", "With an eighth of the points on the mesh for the Fermi surface, λ comes out 2% lower, and the transition within 0.1 K. The full mesh's density of states is within 3% of the converged one. The phonons' own mesh wasn't refined. The phonons were calculated directly at none of the wavevectors that would double the primitive cell, so an instability there could be missed.", "A run warned that the anisotropic equations gave gaps of both signs. An assumed μ* can then stand for too little repulsion, so their transition temperature may be too high."]}, "run_times": {"this_property": ["Our DFT code, r²SCAN single point, 2 runs (10 atoms): 11 s (60 k-points) and 42 s (528 k-points) on 4 vCPUs (Intel Xeon).", "Our DFT code, r²SCAN relaxation (10 atoms, 243 k-points, 3 steps): 15 s on 16 vCPUs (Intel Xeon).", "Our DFT code, r²SCAN DFPT electron–phonon coupling with its ground state, Boltzmann resistivity and Eliashberg equations (10 atoms, 243 k-points, 9-point q-mesh, 4,608-point fine k- and q-mesh): 33 min on 60 vCPUs (Intel Xeon).", "Together these used 33 vCPU-hours."]}}